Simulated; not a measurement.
{"material": "amorphous Al₀.₅Si₀.₅O₀.₃₉N₀.₉₁ on Si", "family": "amorphous insulators on silicon, germanium and other cubic channels", "design": {"channel": "Si", "host": "Si", "guest": "Al", "share": 0.5, "nitrogen": 0.7}, "what": "one periodic stack of amorphous Al₀.₅Si₀.₅O₀.₃₉N₀.₉₁ and Si(001), with two interfaces", "formula": "Al34N70O30Si122", "method": "A stack is periodic, with two abrupt interfaces on Si(001), and has no native oxide, interlayer, hydrogen or fixed charge. The insulator has just enough extra anions to take the electrons of the faces' cut bonds. The insulator was melted and quenched between the faces by the learned potential PET-MAD, with every mass set to 25 u, under restraints that keep the channel whole, its back bonds free of anions, the anions apart and the film unpolarised. Then r²SCAN relaxed it for up to about eight steps at one k-point, with the channel's inner planes held, and lined up the two sides by the potentials at their atoms. The insulator's edges are medians over 6 cells of the glass alone, which PET-MAD quenched and r²SCAN relaxed. They are from PBE0 with 1/ε∞ of exact exchange, in one snapshot of PET-MAD's zero-point and 300 K vibrations. The channel's edges are HSE06's at r²SCAN's lattice, with the valence edge raised as spin–orbit coupling raises r²SCAN's. The code is our DFT code, but for the channel's lattice and spin–orbit shift and the glass's ε∞, which are VASP's.", "check_against_measurements": {"summary": "This method failed its check, against internal photoemission from one group on 12 channels and photoemission from seven groups on silicon. Between channels, a change in the insulator's conduction edge over the channel's valence edge was 0.68 eV off (root mean square), where 0.5 was allowed and predicting no change gives 0.70. A change of insulator was 0.69 eV off for electrons, against 0.64, and 0.87 for holes, against 0.92. Without silica, both were about twice as far off as predicting no change. Against internal photoemission, the conduction edges of insulators other than silica lay 0.5 eV too low on silicon, on average, and 0.5 eV too high on germanium. Barriers for holes were 0.7 eV too high on average, and Al₂O₃'s and HfO₂'s on silicon 0.9 to 2.3 eV too high. Nine of the alloy channels weren't compared, SiGe among them. The channel's gap, which the barrier for electrons subtracts, is unchecked, as are the density, the permittivity and the bonds.", "properties": {}}, "caveats": ["The potential feels no long-range field, and it sets where the ions near the interface end up, and so the interface's dipole. Melting eight pairs again in r²SCAN moved their mean barriers by up to 0.7 eV, and the standard errors leave that out.", "A stack has a gap if r²SCAN gives it over 0.3 eV at its one k-point. The others are averaged in, and the mean is unsound if they are the majority.", "By our own rule, a cell is partly crystallised if its cations' strongest Bragg peak is over half a perfect crystal's. Glassy ones have 0.15 to 0.4 of it, and some lie between.", "The hybrid's gaps of these glasses can miss those of real films by about 2 eV either way. Silica's is 9.9 eV against a measured 8.9 (Afanas'ev and Stesmans, 2000)."], "against_photoemission": "This very pair wasn't compared. In the check's AlN on Si, the insulator's conduction edge over the channel's valence edge is 1.70 eV below one group's measured value, and the barrier for holes is 0.53 eV below what follows from that group's gap of the insulator. Nitrogen moves the valence edge, and this design may miss by another amount.", "this_stack": {"electron_barrier_ev": -0.033, "hole_barrier_ev": 3.824, "r2scan_gap_at_one_k_point_ev": 0.201}, "mean_of_all_stacks": {"electron_barrier_ev": 1.437, "hole_barrier_ev": 2.355, "percent_with_a_gap": 50.0}, "partly_crystallised": false, "strongest_bragg_peak_of_the_cations": 0.135, "mean_atom_of_the_channel_faces": {"bonds_to_insulator_anions": 2.0, "bonds_to_insulator_cations": 0.375, "bonds_along_the_face": 0.0, "share_with_under_four_bonds": 0.0}, "largest_force_left_ev_angstrom": 0.077, "quench_ps": 13.8, "structure_from_learned_potential": {"lattice_angstrom": [[10.88, 0.0, 0.0], [0.0, 10.88, 0.0], [0.0, 0.0, 33.176]], "sites_fractional": [["Si", 0.9745, 0.9789, 0.4087], ["Si", 0.2616, 0.2587, 0.413], ["Si", 0.0381, 0.5344, 0.4094], ["Si", 0.2467, 0.7533, 0.411], ["Si", 0.5317, 0.0115, 0.4052], ["Si", 0.7058, 0.2315, 0.4138], ["Si", 0.4691, 0.4758, 0.4134], ["Si", 0.7754, 0.7546, 0.403], ["Si", 0.1263, 0.3725, 0.3713], ["Si", 0.3767, 0.1238, 0.3701], ["Si", 0.1292, 0.8839, 0.3692], ["Si", 0.3798, 0.6304, 0.3709], ["Si", 0.6145, 0.3748, 0.3702], ["Si", 0.8656, 0.1321, 0.3726], ["Si", 0.6378, 0.8749, 0.3641], ["Si", 0.8884, 0.6189, 0.3652], ["Si", 0.9972, 0.251, 0.3303], ["Si", 0.2526, 0.0042, 0.328], ["Si", 0.0063, 0.7551, 0.3271], ["Si", 0.2521, 0.5016, 0.3297], ["Si", 0.4971, 0.2499, 0.3279], ["Si", 0.7583, 0.0057, 0.3265], ["Si", 0.5019, 0.7501, 0.3279], ["Si", 0.7485, 0.496, 0.3291], ["Si", 0.125, 0.125, 0.2869], ["Si", 0.375, 0.375, 0.2869], ["Si", 0.125, 0.625, 0.2869], ["Si", 0.375, 0.875, 0.2869], ["Si", 0.625, 0.125, 0.2869], ["Si", 0.875, 0.375, 0.2869], ["Si", 0.625, 0.625, 0.2869], ["Si", 0.875, 0.875, 0.2869], ["Si", 0.0, 0.0, 0.2459], ["Si", 0.25, 0.25, 0.2459], ["Si", 0.0, 0.5, 0.2459], ["Si", 0.25, 0.75, 0.2459], ["Si", 0.5, 0.0, 0.2459], ["Si", 0.75, 0.25, 0.2459], ["Si", 0.5, 0.5, 0.2459], ["Si", 0.75, 0.75, 0.2459], ["Si", 0.125, 0.375, 0.205], ["Si", 0.375, 0.125, 0.205], ["Si", 0.125, 0.875, 0.205], ["Si", 0.375, 0.625, 0.205], ["Si", 0.625, 0.375, 0.205], ["Si", 0.875, 0.125, 0.205], ["Si", 0.625, 0.875, 0.205], ["Si", 0.875, 0.625, 0.205], ["Si", 0.0, 0.25, 0.164], ["Si", 0.25, 0.0, 0.164], ["Si", 0.0, 0.75, 0.164], ["Si", 0.25, 0.5, 0.164], ["Si", 0.5, 0.25, 0.164], ["Si", 0.75, 0.0, 0.164], ["Si", 0.5, 0.75, 0.164], ["Si", 0.75, 0.5, 0.164], ["Si", 0.125, 0.125, 0.123], ["Si", 0.375, 0.375, 0.123], ["Si", 0.125, 0.625, 0.123], ["Si", 0.375, 0.875, 0.123], ["Si", 0.625, 0.125, 0.123], ["Si", 0.875, 0.375, 0.123], ["Si", 0.625, 0.625, 0.123], ["Si", 0.875, 0.875, 0.123], ["Si", 0.0052, 0.9902, 0.0815], ["Si", 0.2551, 0.2449, 0.0814], ["Si", 0.0046, 0.4925, 0.0822], ["Si", 0.2547, 0.7499, 0.0793], ["Si", 0.5011, 0.997, 0.0807], ["Si", 0.7541, 0.2512, 0.0815], ["Si", 0.5043, 0.4984, 0.0807], ["Si", 0.7559, 0.7456, 0.0819], ["Si", 0.1265, 0.3644, 0.0409], ["Si", 0.3765, 0.1207, 0.0384], ["Si", 0.123, 0.866, 0.0358], ["Si", 0.3937, 0.6318, 0.0384], ["Si", 0.6334, 0.3776, 0.0383], ["Si", 0.8823, 0.1212, 0.044], ["Si", 0.6318, 0.8699, 0.0415], ["Si", 0.8801, 0.6154, 0.0417], ["Si", 0.023, 0.2118, 0.9981], ["Si", 0.2278, 0.0154, 0.9961], ["Si", 0.0114, 0.7114, 0.9946], ["Si", 0.2442, 0.5123, 0.0066], ["Si", 0.5307, 0.2294, 0.0002], ["Si", 0.742, 0.0129, 0.0032], ["Si", 0.5508, 0.7316, 0.9932], ["Si", 0.7478, 0.5145, 0.9954], ["N", 0.6697, 0.642, 0.9741], ["N", 0.2005, 0.1844, 0.4569], ["O", 0.5444, 0.3336, 0.8333], ["N", 0.721, 0.8523, 0.571], ["O", 0.7909, 0.8367, 0.7138], ["Si", 0.2845, 0.7334, 0.7652], ["Al", 0.7701, 0.2703, 0.711], ["Si", 0.073, 0.0893, 0.5711], ["N", 0.7794, 0.5733, 0.6243], ["Al", 0.8947, 0.6789, 0.8435], ["Al", 0.376, 0.4298, 0.482], ["Al", 0.5581, 0.1249, 0.4883], ["N", 0.7329, 0.1567, 0.9026], ["O", 0.613, 0.7003, 0.7373], ["N", 0.3347, 0.3232, 0.7926], ["N", 0.2998, 0.8131, 0.7226], ["N", 0.7395, 0.3462, 0.5933], ["Al", 0.3833, 0.9446, 0.747], ["Si", 0.0643, 0.1375, 0.48], ["N", 0.8519, 0.4556, 0.5205], ["Al", 0.0299, 0.4301, 0.8174], ["Al", 0.4154, 0.9091, 0.9304], ["O", 0.8582, 0.8372, 0.6312], ["Al", 0.0355, 0.9107, 0.8558], ["N", 0.2848, 0.7095, 0.5601], ["N", 0.5475, 0.9679, 0.7363], ["N", 0.4055, 0.4837, 0.5744], ["O", 0.5017, 0.8003, 0.9536], ["Al", 0.4548, 0.7611, 0.5598], ["Si", 0.4076, 0.7921, 0.8389], ["N", 0.2158, 0.8255, 0.646], ["Si", 0.9051, 0.8773, 0.473], ["N", 0.6521, 0.9656, 0.8524], ["Al", 0.8724, 0.2541, 0.6201], ["N", 0.3629, 0.2923, 0.5175], ["Si", 0.1733, 0.541, 0.9389], ["Si", 0.6888, 0.8152, 0.5243], ["O", 0.1391, 0.6784, 0.7633], ["N", 0.6385, 0.1195, 0.9837], ["N", 0.1805, 0.9993, 0.5946], ["N", 0.1165, 0.0308, 0.8299], ["Al", 0.4098, 0.887, 0.4785], ["N", 0.8605, 0.129, 0.8273], ["O", 0.2013, 0.6533, 0.9087], ["Si", 0.2748, 0.5544, 0.5544], ["N", 0.1254, 0.1148, 0.9798], ["N", 0.4172, 0.9071, 0.5942], ["N", 0.8787, 0.5925, 0.7482], ["N", 0.03, 0.2209, 0.5961], ["O", 0.9581, 0.7458, 0.4917], ["O", 0.5341, 0.2111, 0.7602], ["N", 0.3797, 0.6002, 0.7686], ["O", 0.5508, 0.7435, 0.8343], ["N", 0.6661, 0.1859, 0.5242], ["Si", 0.4061, 0.2743, 0.838], ["N", 0.322, 0.3305, 0.8795], ["N", 0.6237, 0.931, 0.6533], ["N", 0.5046, 0.5251, 0.4622], ["Si", 0.3125, 0.7505, 0.6774], ["Si", 0.5352, 0.5818, 0.758], ["O", 0.5127, 0.0508, 0.9151], ["O", 0.264, 0.545, 0.5029], ["Al", 0.8551, 0.612, 0.4847], ["Si", 0.9708, 0.4022, 0.4922], ["O", 0.4899, 0.8994, 0.4339], ["N", 0.1457, 0.6368, 0.4249], ["N", 0.7735, 0.1206, 0.7406], ["Al", 0.2661, 0.4771, 0.7907], ["N", 0.3151, 0.5961, 0.6614], ["O", 0.9939, 0.2038, 0.7751], ["N", 0.5314, 0.7901, 0.5098], ["Si", 0.6397, 0.0866, 0.6457], ["N", 0.1209, 0.5994, 0.9833], ["N", 0.3583, 0.3704, 0.4304], ["Al", 0.369, 0.0706, 0.6054], ["N", 0.1705, 0.5043, 0.8392], ["Si", 0.1626, 0.972, 0.6481], ["Al", 0.3823, 0.3558, 0.9303], ["N", 0.5128, 0.2753, 0.949], ["O", 0.5462, 0.4409, 0.7367], ["Si", 0.7035, 0.4336, 0.6365], ["Al", 0.279, 0.03, 0.8121], ["N", 0.4059, 0.8947, 0.8756], ["O", 0.9533, 0.007, 0.5615], ["N", 0.3015, 0.0847, 0.7591], ["N", 0.9721, 0.5059, 0.4562], ["N", 0.7737, 0.3406, 0.7683], ["N", 0.5564, 0.4412, 0.6506], ["Al", 0.9437, 0.3929, 0.9355], ["Si", 0.8435, 0.1914, 0.7803], ["O", 0.7305, 0.6698, 0.4438], ["O", 0.0964, 0.4558, 0.7662], ["N", 0.8876, 0.5132, 0.8269], ["Si", 0.1892, 0.511, 0.6681], ["Al", 0.6087, 0.8477, 0.705], ["N", 0.4135, 0.1155, 0.8384], ["N", 0.3391, 0.8566, 0.7963], ["Si", 0.5001, 0.0161, 0.8655], ["Al", 0.251, 0.8399, 0.5926], ["N", 0.6197, 0.1894, 0.6868], ["Si", 0.2966, 0.1594, 0.4988], ["Si", 0.1751, 0.6513, 0.8606], ["Al", 0.8681, 0.1124, 0.935], ["N", 0.0577, 0.5626, 0.6901], ["N", 0.9207, 0.7391, 0.9501], ["N", 0.2769, 0.7987, 0.4612], ["Al", 0.9239, 0.5092, 0.6563], ["N", 0.9804, 0.4633, 0.6067], ["Al", 0.2741, 0.2443, 0.6627], ["Si", 0.8053, 0.4961, 0.7844], ["Si", 0.0396, 0.5789, 0.7423], ["O", 0.7513, 0.3148, 0.4513], ["N", 0.822, 0.4983, 0.947], ["N", 0.0896, 0.4333, 0.9131], ["N", 0.9616, 0.2499, 0.4916], ["Al", 0.662, 0.2002, 0.5779], ["N", 0.9992, 0.0049, 0.4625], ["O", 0.7233, 0.6648, 0.5158], ["O", 0.3136, 0.6804, 0.8447], ["Si", 0.7877, 0.6503, 0.9375], ["Si", 0.6091, 0.1561, 0.9343], ["Al", 0.7804, 0.7338, 0.7571], ["Al", 0.831, 0.9591, 0.5923], ["N", 0.4059, 0.0498, 0.4984], ["Al", 0.7298, 0.7307, 0.6099], ["Si", 0.8585, 0.8639, 0.9254], ["O", 0.0303, 0.9814, 0.6712], ["Al", 0.5112, 0.3441, 0.6928], ["O", 0.1497, 0.1164, 0.5247], ["O", 0.2734, 0.0792, 0.6576], ["O", 0.538, 0.1296, 0.6095], ["N", 0.9288, 0.2476, 0.958], ["N", 0.5467, 0.7007, 0.6053], ["N", 0.7741, 0.1079, 0.617], ["Si", 0.7779, 0.0588, 0.8648], ["Si", 0.517, 0.8428, 0.6286], ["N", 0.1779, 0.3714, 0.6471], ["Si", 0.6835, 0.8073, 0.8467], ["N", 0.6065, 0.1223, 0.4344], ["Si", 0.1706, 0.3733, 0.873], ["Si", 0.6157, 0.1046, 0.7344], ["Si", 0.3337, 0.3434, 0.5656], ["N", 0.0517, 0.7448, 0.8509], ["Si", 0.0963, 0.3657, 0.6015], ["Al", 0.1858, 0.6696, 0.4771], ["O", 0.4635, 0.7877, 0.672], ["Al", 0.5998, 0.3528, 0.7843], ["N", 0.1875, 0.417, 0.563], ["N", 0.8163, 0.9692, 0.9599], ["O", 0.2929, 0.9498, 0.9581], ["O", 0.3298, 0.2316, 0.5997], ["Si", 0.3622, 0.2233, 0.7535], ["Al", 0.7828, 0.2816, 0.5013], ["Al", 0.8958, 0.8949, 0.6781], ["N", 0.7717, 0.7455, 0.8922], ["N", 0.8255, 0.363, 0.6683], ["N", 0.0714, 0.2878, 0.8449], ["N", 0.2989, 0.4665, 0.9592], ["Al", 0.8431, 0.4748, 0.5758], ["O", 0.6512, 0.5336, 0.7902], ["N", 0.79, 0.7717, 0.8108], ["Si", 0.0259, 0.1563, 0.8228], ["N", 0.9056, 0.9706, 0.8879], ["Al", 0.5958, 0.6514, 0.4776], ["Al", 0.4588, 0.5535, 0.6243], ["N", 0.8778, 0.859, 0.4224], ["N", 0.3609, 0.2861, 0.7058], ["O", 0.7699, 0.9014, 0.4938]]}, "structure_after_r2scan": {"lattice_angstrom": [[10.88, 0.0, 0.0], [0.0, 10.88, 0.0], [0.0, 0.0, 33.176]], "sites_fractional": [["Si", 0.9692, 0.9804, 0.4089], ["Si", 0.2577, 0.2601, 0.4131], ["Si", 0.0326, 0.5373, 0.4096], ["Si", 0.2413, 0.7552, 0.4098], ["Si", 0.5307, 0.0126, 0.4052], ["Si", 0.7047, 0.2349, 0.4127], ["Si", 0.4653, 0.4763, 0.4145], ["Si", 0.7701, 0.7573, 0.4031], ["Si", 0.1216, 0.374, 0.3721], ["Si", 0.3725, 0.1224, 0.3714], ["Si", 0.1241, 0.8862, 0.3694], ["Si", 0.3776, 0.6316, 0.3718], ["Si", 0.6106, 0.3769, 0.3706], ["Si", 0.864, 0.1343, 0.3731], ["Si", 0.634, 0.8758, 0.364], ["Si", 0.8828, 0.6203, 0.3658], ["Si", 0.9969, 0.2508, 0.3299], ["Si", 0.251, 0.0035, 0.3278], ["Si", 0.0038, 0.7542, 0.3272], ["Si", 0.2512, 0.5014, 0.3299], ["Si", 0.4949, 0.2482, 0.3282], ["Si", 0.7579, 0.0049, 0.3266], ["Si", 0.5004, 0.749, 0.3276], ["Si", 0.7466, 0.4954, 0.3287], ["Si", 0.125, 0.125, 0.2869], ["Si", 0.375, 0.375, 0.2869], ["Si", 0.125, 0.625, 0.2869], ["Si", 0.375, 0.875, 0.2869], ["Si", 0.625, 0.125, 0.2869], ["Si", 0.875, 0.375, 0.2869], ["Si", 0.625, 0.625, 0.2869], ["Si", 0.875, 0.875, 0.2869], ["Si", 0.0, 0.0, 0.2459], ["Si", 0.25, 0.25, 0.2459], ["Si", 0.0, 0.5, 0.2459], ["Si", 0.25, 0.75, 0.2459], ["Si", 0.5, 0.0, 0.2459], ["Si", 0.75, 0.25, 0.2459], ["Si", 0.5, 0.5, 0.2459], ["Si", 0.75, 0.75, 0.2459], ["Si", 0.125, 0.375, 0.205], ["Si", 0.375, 0.125, 0.205], ["Si", 0.125, 0.875, 0.205], ["Si", 0.375, 0.625, 0.205], ["Si", 0.625, 0.375, 0.205], ["Si", 0.875, 0.125, 0.205], ["Si", 0.625, 0.875, 0.205], ["Si", 0.875, 0.625, 0.205], ["Si", 0.0, 0.25, 0.164], ["Si", 0.25, 0.0, 0.164], ["Si", 0.0, 0.75, 0.164], ["Si", 0.25, 0.5, 0.164], ["Si", 0.5, 0.25, 0.164], ["Si", 0.75, 0.0, 0.164], ["Si", 0.5, 0.75, 0.164], ["Si", 0.75, 0.5, 0.164], ["Si", 0.125, 0.125, 0.123], ["Si", 0.375, 0.375, 0.123], ["Si", 0.125, 0.625, 0.123], ["Si", 0.375, 0.875, 0.123], ["Si", 0.625, 0.125, 0.123], ["Si", 0.875, 0.375, 0.123], ["Si", 0.625, 0.625, 0.123], ["Si", 0.875, 0.875, 0.123], ["Si", 0.0013, 0.9932, 0.0819], ["Si", 0.2512, 0.2477, 0.0815], ["Si", 0.0017, 0.4958, 0.0825], ["Si", 0.2505, 0.7526, 0.0796], ["Si", 0.4983, 0.9999, 0.0816], ["Si", 0.751, 0.253, 0.082], ["Si", 0.5004, 0.5018, 0.081], ["Si", 0.7525, 0.7481, 0.0826], ["Si", 0.1199, 0.367, 0.0409], ["Si", 0.37, 0.1193, 0.0391], ["Si", 0.116, 0.8683, 0.0363], ["Si", 0.387, 0.634, 0.0384], ["Si", 0.6265, 0.3777, 0.0391], ["Si", 0.8773, 0.1235, 0.0441], ["Si", 0.6266, 0.8721, 0.0424], ["Si", 0.8733, 0.6171, 0.0424], ["Si", 0.0179, 0.2151, 0.999], ["Si", 0.2209, 0.0168, 0.9975], ["Si", 0.0017, 0.7156, 0.996], ["Si", 0.2351, 0.516, 0.0074], ["Si", 0.5206, 0.2303, 0.0023], ["Si", 0.7342, 0.0157, 0.0046], ["Si", 0.5411, 0.7372, 0.995], ["Si", 0.7384, 0.5172, 0.9973], ["N", 0.66, 0.6457, 0.9765], ["N", 0.1933, 0.1885, 0.4581], ["O", 0.5286, 0.3359, 0.8335], ["N", 0.7061, 0.8578, 0.5722], ["O", 0.7762, 0.8445, 0.7151], ["Si", 0.2676, 0.7399, 0.7661], ["Al", 0.7514, 0.2774, 0.7119], ["Si", 0.0602, 0.094, 0.5712], ["N", 0.7641, 0.5782, 0.625], ["Al", 0.8759, 0.6829, 0.8455], ["Al", 0.3721, 0.43, 0.4832], ["Al", 0.5553, 0.1214, 0.4864], ["N", 0.7176, 0.1591, 0.9037], ["O", 0.5964, 0.7067, 0.7377], ["N", 0.3195, 0.3291, 0.793], ["N", 0.2834, 0.8189, 0.7234], ["N", 0.7209, 0.3513, 0.5939], ["Al", 0.365, 0.9515, 0.7475], ["Si", 0.0561, 0.1417, 0.4802], ["N", 0.8384, 0.4564, 0.5203], ["Al", 0.0133, 0.4358, 0.8182], ["Al", 0.404, 0.9108, 0.9318], ["O", 0.8405, 0.8416, 0.6326], ["Al", 0.017, 0.9147, 0.855], ["N", 0.2756, 0.7128, 0.5626], ["N", 0.5294, 0.9743, 0.737], ["N", 0.3942, 0.4874, 0.5766], ["O", 0.496, 0.8062, 0.9546], ["Al", 0.4439, 0.7669, 0.5605], ["Si", 0.3909, 0.7978, 0.8396], ["N", 0.2006, 0.8315, 0.6465], ["Si", 0.8949, 0.8828, 0.4736], ["N", 0.6357, 0.9695, 0.8534], ["Al", 0.8577, 0.2632, 0.6199], ["N", 0.3493, 0.2959, 0.5204], ["Si", 0.1626, 0.5467, 0.9395], ["Si", 0.6788, 0.8203, 0.5249], ["O", 0.1218, 0.6856, 0.7631], ["N", 0.6293, 0.1218, 0.9849], ["N", 0.1688, 0.0062, 0.5956], ["N", 0.0982, 0.0358, 0.8295], ["Al", 0.4035, 0.8912, 0.4782], ["N", 0.8428, 0.1346, 0.8279], ["O", 0.1881, 0.6589, 0.9088], ["Si", 0.2653, 0.5589, 0.5555], ["N", 0.1274, 0.1255, 0.9817], ["N", 0.4028, 0.9131, 0.5949], ["N", 0.8613, 0.5995, 0.7492], ["N", 0.0163, 0.2246, 0.5968], ["O", 0.9433, 0.7529, 0.494], ["O", 0.5164, 0.2179, 0.7599], ["N", 0.3624, 0.6062, 0.7689], ["O", 0.5337, 0.7477, 0.835], ["N", 0.6573, 0.1858, 0.5243], ["Si", 0.3896, 0.2782, 0.8387], ["N", 0.3074, 0.3345, 0.8801], ["N", 0.6052, 0.9399, 0.6546], ["N", 0.4994, 0.5264, 0.4642], ["Si", 0.296, 0.7565, 0.6781], ["Si", 0.518, 0.5883, 0.7584], ["O", 0.4979, 0.0536, 0.9161], ["O", 0.2596, 0.5474, 0.5045], ["Al", 0.8456, 0.6193, 0.4845], ["Si", 0.9544, 0.4058, 0.4904], ["O", 0.5004, 0.9065, 0.4381], ["N", 0.1433, 0.637, 0.425], ["N", 0.7536, 0.1278, 0.7417], ["Al", 0.25, 0.4824, 0.7914], ["N", 0.2988, 0.6017, 0.6625], ["O", 0.9749, 0.2107, 0.7754], ["N", 0.5218, 0.794, 0.5113], ["Si", 0.624, 0.0941, 0.6458], ["N", 0.1117, 0.6039, 0.9841], ["N", 0.3555, 0.3694, 0.4324], ["Al", 0.3518, 0.0752, 0.605], ["N", 0.1552, 0.5091, 0.8396], ["Si", 0.148, 0.9778, 0.6486], ["Al", 0.3671, 0.3557, 0.9317], ["N", 0.4977, 0.2757, 0.9508], ["O", 0.5282, 0.4472, 0.7374], ["Si", 0.687, 0.4388, 0.6369], ["Al", 0.2617, 0.036, 0.8128], ["N", 0.3903, 0.8984, 0.8768], ["O", 0.941, 0.0094, 0.5639], ["N", 0.2847, 0.0912, 0.76], ["N", 0.9642, 0.5145, 0.4569], ["N", 0.756, 0.3476, 0.769], ["N", 0.5414, 0.4489, 0.6523], ["Al", 0.9339, 0.3977, 0.9375], ["Si", 0.8253, 0.1971, 0.7812], ["O", 0.7235, 0.6757, 0.4452], ["O", 0.0789, 0.4624, 0.7667], ["N", 0.8703, 0.5178, 0.8276], ["Si", 0.1727, 0.5158, 0.6689], ["Al", 0.5908, 0.8544, 0.7058], ["N", 0.3964, 0.1192, 0.8393], ["N", 0.3226, 0.8636, 0.7969], ["Si", 0.4838, 0.0202, 0.8667], ["Al", 0.2377, 0.8454, 0.5928], ["N", 0.6021, 0.1961, 0.6871], ["Si", 0.2903, 0.1641, 0.4991], ["Si", 0.158, 0.6563, 0.8611], ["Al", 0.8514, 0.1201, 0.9368], ["N", 0.0402, 0.5679, 0.6906], ["N", 0.9093, 0.744, 0.9509], ["N", 0.2753, 0.8002, 0.4606], ["Al", 0.9063, 0.5134, 0.6565], ["N", 0.96, 0.4613, 0.6073], ["Al", 0.2585, 0.2499, 0.6616], ["Si", 0.7881, 0.5026, 0.7852], ["Si", 0.0215, 0.585, 0.7428], ["O", 0.7482, 0.3176, 0.4513], ["N", 0.8121, 0.5027, 0.9488], ["N", 0.0771, 0.4399, 0.9136], ["N", 0.9544, 0.2536, 0.4935], ["Al", 0.6475, 0.205, 0.5773], ["N", 0.9914, 0.0086, 0.4635], ["O", 0.7142, 0.6698, 0.5176], ["O", 0.2953, 0.6867, 0.8439], ["Si", 0.7756, 0.6541, 0.9396], ["Si", 0.5947, 0.1587, 0.9359], ["Al", 0.7645, 0.7417, 0.7582], ["Al", 0.8158, 0.9646, 0.5933], ["N", 0.3993, 0.0545, 0.4991], ["Al", 0.7141, 0.7342, 0.6099], ["Si", 0.8467, 0.8683, 0.9261], ["O", 0.0151, 0.9859, 0.6718], ["Al", 0.4937, 0.3501, 0.6936], ["O", 0.1376, 0.119, 0.526], ["O", 0.2568, 0.0842, 0.6593], ["O", 0.5227, 0.1361, 0.6094], ["N", 0.9218, 0.2504, 0.9588], ["N", 0.533, 0.7074, 0.6071], ["N", 0.7589, 0.1149, 0.6179], ["Si", 0.7625, 0.0619, 0.866], ["Si", 0.5016, 0.8502, 0.6293], ["N", 0.1587, 0.3767, 0.6484], ["Si", 0.6668, 0.8115, 0.848], ["N", 0.6053, 0.1261, 0.4336], ["Si", 0.156, 0.378, 0.8738], ["Si", 0.5973, 0.1106, 0.7343], ["Si", 0.3199, 0.3491, 0.5676], ["N", 0.0338, 0.7484, 0.8515], ["Si", 0.0808, 0.3704, 0.6019], ["Al", 0.1899, 0.6684, 0.4756], ["O", 0.4471, 0.7942, 0.6728], ["Al", 0.5819, 0.3588, 0.7849], ["N", 0.176, 0.4258, 0.5657], ["N", 0.8076, 0.9735, 0.9606], ["O", 0.2801, 0.9475, 0.9589], ["O", 0.3134, 0.2385, 0.603], ["Si", 0.3436, 0.23, 0.7534], ["Al", 0.7736, 0.2803, 0.5007], ["Al", 0.8822, 0.8976, 0.679], ["N", 0.7575, 0.7478, 0.8929], ["N", 0.807, 0.369, 0.6692], ["N", 0.0568, 0.2932, 0.8449], ["N", 0.2875, 0.4713, 0.9593], ["Al", 0.8252, 0.4781, 0.5749], ["O", 0.6335, 0.5402, 0.7907], ["N", 0.773, 0.776, 0.8119], ["Si", 0.0085, 0.1625, 0.8232], ["N", 0.8883, 0.9726, 0.8873], ["Al", 0.5877, 0.6562, 0.4781], ["Al", 0.4446, 0.5603, 0.6254], ["N", 0.8707, 0.8622, 0.4234], ["N", 0.3426, 0.2928, 0.7057], ["O", 0.759, 0.9084, 0.495]]}, "definitions": "The barrier for holes is the channel's valence edge less the insulator's, and that for electrons is the insulator's conduction edge less the channel's. By our own rule, the glass's valence edge passes over one filled level for every 20 anions, which in oxides usually puts it 0.2 to 0.7 eV under the highest, and with nitrogen can put it further. Its conduction edge passes over up to as many empty levels that are spread over fewer than ten atoms.", "run_times": ["r²SCAN and HSE06 on the channel's crystal in our DFT code (8 atoms): 26 s on 16 vCPUs (Intel Xeon).", "melt, quench and vibrations of the glass with PET-MAD, 6 runs (133 atoms): 2,702 to 4,675 s each on 4 vCPUs (AMD EPYC).", "r²SCAN relaxation of the glass in our DFT code, 6 runs (133 atoms): 99 to 335 s each on 16 vCPUs (AMD EPYC, Intel Xeon).", "levels of the glass in our DFT code, once with HSE06 and twice with dielectric-dependent PBE0, 6 runs (133 atoms): 157 to 650 s each on 16 vCPUs (AMD EPYC, Intel Xeon).", "melt and quench of the insulator on the channel with PET-MAD, 10 runs (256 atoms): 1,063 to 1,541 s each on 16 vCPUs (AMD EPYC, Intel Xeon).", "r²SCAN relaxation of the stack in our DFT code, 10 runs (256 atoms): 133 to 268 s each on 16 vCPUs (Intel Xeon)."]}